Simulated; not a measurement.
{"title": "On α-AlF₃(01-12) with one added AlF₃ unit, one Al atom takes 3 Br in exchange for the surface's halide", "sort": "ligand exchange", "process": "A model of a step in thermal atomic layer etching. Materials and reagents are varied systematically, so this pair needn't be a known or workable etch.", "surface": "α-AlF₃(01-12) with one added AlF₃ unit. The reacting atom is the added Al. It starts with 5 F as neighbours, of which 1 F is terminal.", "notation": "Each energy is that of its equation's right side less the left, so it's negative where energy is released. What isn't in square brackets is a gas.", "series": [{"series": "On fluorides and fluorinated surfaces, a metal atom takes 3 Br in exchange for the surface's halide", "what_changes": "the surface", "here": "α-AlF₃(01-12) with one added AlF₃ unit"}, {"series": "On surfaces of AlF₃, a metal atom takes 3 Br in exchange for the surface's halide", "what_changes": "the face or the site", "here": "α-AlF₃(01-12) with one added AlF₃ unit"}, {"series": "On α-AlF₃(01-12) with one added AlF₃ unit, one Al atom takes 3 of an anionic ligand in exchange for the surface's halide", "what_changes": "the ligand", "here": "Br"}, {"series": "On α-AlF₃(01-12) with one added AlF₃ unit, one Al atom takes one Br after another", "what_changes": "their number", "here": 3}, {"series": "On fluorides and fluorinated surfaces, a metal atom takes as many Br as its valence", "what_changes": "the surface", "here": "α-AlF₃(01-12) with one added AlF₃ unit"}], "method": {"slab": "The slab was cut from the crystal, at r²SCAN+rVV10's lattice, as a stoichiometric and nonpolar one whose ending the learned potential PET-MAD chose. Both its sides were relaxed in r²SCAN+rVV10 before its lowest atoms were held. One formula unit was then put on top, in the lowest place that the potential found, as a model of a rough surface. For this record DFT relaxed all but the 56 held atoms of the slab's 196 (Al₄₉F₁₄₇), in a periodic cell of 13.87 by 13.87 Å at 88° (1.92 nm²) that is 32.5 Å high.", "dft": "Plane-wave PAW DFT in our DFT code, with a cutoff of 570 eV (around which the plane waves fade out), the Γ point alone, Gaussian smearing of 0.02 eV and a dipole correction. Each gas is one molecule in a box, at the same cutoff. Structures were converged on r²SCAN+rVV10's own forces, to 0.03 eV/Å unless a doubt says otherwise, by our optimiser, in which a learned potential only chooses the next point. Each energy is then a single point with a search for lower electronic states, magnetic ones included. The values in HSE06-D3(BJ), rev-vdW-DF2, RPBE and ωB97M-V are such single points on r²SCAN+rVV10's structures, and not those methods' own minima or saddles. RPBE has no dispersion term, so can put a state that dispersion binds, as it does a large adsorbed molecule, far too high.", "search": "Each changed surface was searched with the potential PET-MAD-S 1.6, learned from r²SCAN without spin, with D3(BJ) added, in 432 to 480 relaxations from random starts, short hot dynamics, ligands placed anew and hops of anions. Only forms in which every ligand is whole and bonded to the reacting atom, and no other metal atom has moved by over 1.6 Å, were counted. Those counts include a deeper search, from new starts and with more moves of anions, for the surface with 2 Br on its Al atom and 2 F fewer, the surface with 3 Br on its Al atom and 3 F fewer and the surface without its Al atom and 3 F. The vacancy was also searched without the limit on moves, which gained 0.1 eV at most. Molecules' shapes and spins were searched with the learned potential OrbMol-v2. DFT relaxed the lowest one or few of each, and its own lowest is given. A lower form may exist.", "crystal": "The bulk crystal is AlF₃ in the space group R-3c, relaxed in r²SCAN+rVV10, with a 5×5×5 mesh of k-points."}, "known_errors": ["This sort missed our check against the temperatures at which chlorosilanes and TiCl₄ begin to etch fluoride powders, which tests only an order. Over 17 cases, the energy of an atom's whole removal from one flat face in r²SCAN+rVV10 put 28 of 38 like pairs (74%) in the measured order, where the mark was 75% and chance gives 50%. Those cases rest on seven slabs, and no other ligand or sort of surface was tested.", "A search with twice the effort and another seed led DFT to a form of one of the changed surfaces over 0.1 eV lower in 11 of 46 repeated cases (by up to 1.33 eV). Those repeats were made without any deeper search. On halides, slabs with 1.5 to 2.1 times the atoms changed 12 cases' energies by 0.076 eV on average (2.1% of their mean size), and by at most 0.22. VASP, on the same structures and where it found the same total moments, changed 26 cases' energies by 0.035 eV on average (1.3% of their mean size), and by at most 0.18. A finer k-mesh changed 24 cases' energies by 0.007 eV on average (0.2% of their mean size), and by at most 0.08.", "With two or more ligands on the atom, one search alone can miss a far lower form. ", "Molecules and crystals passed our check of the changes between like cases, against measured or tabulated enthalpies, which include the vibrations that these energies lack. r²SCAN+rVV10's mean errors, with their shares of the enthalpies' mean size, were 0.17 eV (5%) for 19 sublimations of halides, 0.10 eV (9%) for 13 gaseous dimers and adducts, 0.31 eV (33%) for 9 gas reactions that each exchange two to four F for Cl (half of it from InF₃ alone) and 0.33 eV (35%) for 4 reactions that form gaseous acetylacetonates. In the first two groups its values mostly lie above the enthalpies. On r²SCAN+rVV10's structures the four shares were 4, 8, 50 and 52% in HSE06-D3(BJ); 11, 10, 39 and 46% in rev-vdW-DF2; 43, 42, 41 and 53% in RPBE; 4, 5, 35 and 24% in ωB97M-V.", "Energies are electronic ones, extrapolated to no smearing, with no zero-point, thermal or entropy terms and no spin–orbit coupling. They hold for this slab and coverage, and the slab's size wasn't varied for this case.", "These are differences between minima. No barrier was calculated, nor any decomposition of the ligands, and each gas is the one written molecule, though some would condense or form larger ones."], "values": [{"quantity": "energy to take up the last ligand from its acid", "definition": "[the surface with 2 Br on its Al atom and 2 F fewer] + HBr → [the surface with 3 Br on its Al atom and 3 F fewer] + HF", "eV": {"r²SCAN+rVV10": 0.53, "HSE06-D3(BJ)": 0.31, "rev-vdW-DF2": 0.49, "RPBE": 0.56, "ωB97M-V": 0.48}, "agreement": "The 4 methods with dispersion agree on the sign, and span 0.22 eV, or 42% of r²SCAN+rVV10's value. RPBE, without dispersion, has the same sign as r²SCAN+rVV10."}, {"quantity": "energy for the atom to leave with its ligands", "definition": "[the surface with 3 Br on its Al atom and 3 F fewer] → [the surface without its Al atom and 3 F] + AlBr₃", "eV": {"r²SCAN+rVV10": 2.81, "HSE06-D3(BJ)": 2.7, "rev-vdW-DF2": 2.31, "RPBE": 0.94, "ωB97M-V": 2.76}, "agreement": "The 4 methods with dispersion agree on the sign, and span 0.50 eV, or 18% of r²SCAN+rVV10's value. RPBE, without dispersion, has the same sign as r²SCAN+rVV10."}, {"quantity": "energy for the atom to leave as its plain halide", "definition": "[the starting surface] → [the surface without its Al atom and 3 F] + AlF₃", "eV": {"r²SCAN+rVV10": 3.51, "HSE06-D3(BJ)": 3.19, "rev-vdW-DF2": 2.85, "RPBE": 1.82, "ωB97M-V": 3.32}, "agreement": "The 4 methods with dispersion agree on the sign, and span 0.66 eV, or 19% of r²SCAN+rVV10's value. RPBE, without dispersion, has the same sign as r²SCAN+rVV10."}, {"quantity": "energy of the whole removal from this site", "definition": "[the starting surface] + 3 HBr → [the surface without its Al atom and 3 F] + AlBr₃ + 3 HF", "eV": {"r²SCAN+rVV10": 4.18, "HSE06-D3(BJ)": 3.58, "rev-vdW-DF2": 3.58, "RPBE": 2.41, "ωB97M-V": 3.97}, "agreement": "The 4 methods with dispersion agree on the sign, and span 0.60 eV, or 14% of r²SCAN+rVV10's value. RPBE, without dispersion, has the same sign as r²SCAN+rVV10."}, {"quantity": "energy of the whole removal from the bulk crystal", "definition": "[one Al atom's share of the bulk crystal] + 3 HBr → AlBr₃ + 3 HF", "eV": {"r²SCAN+rVV10": 4.1, "HSE06-D3(BJ)": 3.52, "rev-vdW-DF2": 3.56, "RPBE": 2.4, "ωB97M-V": 3.91}, "agreement": "The 4 methods with dispersion agree on the sign, and span 0.58 eV, or 14% of r²SCAN+rVV10's value. RPBE, without dispersion, has the same sign as r²SCAN+rVV10."}, {"quantity": "dimerisation energy of the product", "definition": "2 AlBr₃ → (AlBr₃)₂", "eV": {"r²SCAN+rVV10": -1.28, "HSE06-D3(BJ)": -1.35, "rev-vdW-DF2": -1.13, "RPBE": -0.78, "ωB97M-V": -1.25}, "agreement": "The 4 methods with dispersion agree on the sign, and span 0.22 eV, or 17% of r²SCAN+rVV10's value. RPBE, without dispersion, has the same sign as r²SCAN+rVV10."}, {"quantity": "energy to take up the last ligand from another reagent", "definition": "[the surface with 2 Br on its Al atom and 2 F fewer] + SiBr₄ → [the surface with 3 Br on its Al atom and 3 F fewer] + SiFBr₃", "eV": {"r²SCAN+rVV10": -0.02, "HSE06-D3(BJ)": -0.1, "rev-vdW-DF2": 0.01, "RPBE": 0.1, "ωB97M-V": -0.06}, "agreement": "The 4 methods with dispersion lie on both sides of zero, and span 0.11 eV."}, {"quantity": "energy of the whole removal from this site by that reagent", "definition": "[the starting surface] + 3 SiBr₄ → [the surface without its Al atom and 3 F] + AlBr₃ + 3 SiFBr₃", "eV": {"r²SCAN+rVV10": 2.53, "HSE06-D3(BJ)": 2.37, "rev-vdW-DF2": 2.14, "RPBE": 1.04, "ωB97M-V": 2.37}, "agreement": "The 4 methods with dispersion agree on the sign, and span 0.39 eV, or 15% of r²SCAN+rVV10's value. RPBE, without dispersion, has the same sign as r²SCAN+rVV10."}], "notes": ["In the search for the surface with 2 Br on its Al atom and 2 F fewer, the learned potential met a form 0.27 eV below its own lowest, in which a ligand was no longer bonded to the reacting atom, and which DFT didn't calculate. That form was passed over, so the state may be metastable.", "With 2 Br, the Al atom has moved 3.3 Å from its site.", "In the search for the surface with 3 Br on its Al atom and 3 F fewer, the learned potential met a form 0.18 eV below its own lowest, in which a ligand was no longer bonded to the reacting atom, and which DFT didn't calculate. That form was passed over, so the state may be metastable.", "With 3 Br, the Al atom has moved 3.1 Å from its site."], "states": {"about": "All of these are r²SCAN+rVV10's, unless a key names another method. An atom's number is its place in the cell, and a bonded neighbour is any atom within about 1.3 times the sum of the covalent radii. A slab's gap and edges are those of the whole thin slab at its k-points, surface states and underside included, so they aren't the material's own. Where a molecule has no bound empty level, its LUMO is a state of its box. The dipole is the whole cell's, and is positive where its positive end is on top. Numbers differ from state to state. Positions are those of the reacting atom, its ligands and their bonded neighbours, or of the atoms around a vacancy, with the vacuum along +z.", "each": [{"state": "the starting surface", "formula": "Al₄₉F₁₄₇", "bonded_neighbours_Å": {"Al193": "F195 1.63, F181 1.83, F196 1.84, F194 1.84, F183 1.85"}, "bonds_that_tie_it_to_the_surface_Å": {"Al193": [1.83, 1.84, 1.84, 1.85]}, "bader_charges_e": {"Al193": 2.64}, "gap_eV": {"r²SCAN+rVV10": 6.67, "HSE06-D3(BJ)": 8.11}, "band_edges_from_the_vacuum_eV": {"r²SCAN+rVV10": {"highest_filled": -9.94, "lowest_empty": -3.27}, "HSE06-D3(BJ)": {"highest_filled": -11.13, "lowest_empty": -3.02}}, "dipole_e_Å": 0.18, "positions_Å": "F181 3.50 0.83 16.38; F183 1.04 3.36 16.57; Al193 2.30 2.06 16.99; F194 1.07 0.82 16.41; F195 2.34 2.02 18.61; F196 3.59 3.25 16.41"}, {"state": "the surface with 2 Br on its Al atom and 2 F fewer", "formula": "Al₄₉Br₂F₁₄₅", "other_starts_relaxed_by_dft_lie_higher_by_eV": [0.1, 0.2, 0.21, 0.22], "bonded_neighbours_Å": {"Al192": "F194 1.80, F180 1.91, F193 1.91, Br195 2.23, Br196 2.47"}, "bonds_that_tie_it_to_the_surface_Å": {"Al192": [1.8, 1.91, 1.91]}, "ligands'_bonds_to_metal_atoms_Å": ["Br: Br195–Al192 2.23", "Br: Br196–Al17 2.48, Br196–Al192 2.47"], "rise_from_its_starting_place_Å": 0.18, "bader_charges_e": {"Al192": 2.53, "Br195": -0.78, "Br196": -0.75, "sum over the ligands": -1.52}, "gap_eV": {"r²SCAN+rVV10": 4.85, "HSE06-D3(BJ)": 5.67}, "dipole_e_Å": 0.31}, {"state": "the surface with 3 Br on its Al atom and 3 F fewer", "formula": "Al₄₉Br₃F₁₄₄", "other_starts_relaxed_by_dft_lie_higher_by_eV": [0.45, 0.47], "bonded_neighbours_Å": {"Al192": "F193 1.80, F180 1.86, Br195 2.23, Br194 2.46, Br196 2.65"}, "bonds_that_tie_it_to_the_surface_Å": {"Al192": [1.8, 1.86]}, "ligands'_bonds_to_metal_atoms_Å": ["Br: Br194–Al17 2.53, Br194–Al192 2.46", "Br: Br195–Al192 2.23", "Br: Br196–Al36 2.43, Br196–Al192 2.65"], "rise_from_its_starting_place_Å": 0.37, "bader_charges_e": {"Al192": 2.48, "Br194": -0.75, "Br195": -0.77, "Br196": -0.77, "sum over the ligands": -2.29}, "gap_eV": {"r²SCAN+rVV10": 4.95, "HSE06-D3(BJ)": 5.76}, "band_edges_from_the_vacuum_eV": {"r²SCAN+rVV10": {"highest_filled": -8.09, "lowest_empty": -3.14}, "HSE06-D3(BJ)": {"highest_filled": -8.65, "lowest_empty": -2.89}}, "dipole_e_Å": 0.31, "positions_Å": "Al17 7.36 0.36 14.70; Al36 7.48 3.85 14.82; F180 4.18 0.89 16.51; Al192 5.34 2.08 17.35; F193 4.46 3.31 16.37; Br194 7.17 0.44 17.22; Br195 4.66 2.19 19.47; Br196 7.14 4.02 17.21"}, {"state": "HBr", "formula": "HBr", "bonded_neighbours_Å": {"H1": "Br2 1.42"}, "bader_charges_e": {"H1": 0.13, "Br2": -0.13}}, {"state": "HF", "formula": "HF", "bonded_neighbours_Å": {"H1": "F2 0.92"}, "bader_charges_e": {"H1": 0.72, "F2": -0.72}}, {"state": "the surface without its Al atom and 3 F", "formula": "Al₄₈F₁₄₄", "bonded_neighbours_Å": {"F180": "Al35 1.66", "F192": "Al45 1.66", "Al45": "F192 1.66, F173 1.84, F169 1.84, F182 1.85, F174 1.86, F168 1.90", "Al34": "F150 1.73, F173 1.76, F149 1.76, F148 1.76, F152 1.76", "Al47": "F146 1.73, F65 1.75, F169 1.76, F145 1.76, F175 1.76", "F182": "Al16 1.76, Al45 1.85", "Al16": "F101 1.73, F102 1.75, F100 1.76, F182 1.76, F103 1.76"}, "gap_eV": {"r²SCAN+rVV10": 6.76, "HSE06-D3(BJ)": 8.2}, "dipole_e_Å": 0.0, "positions_Å": "Al16 -2.95 3.88 14.53; Al34 3.98 3.88 14.53; Al45 0.55 3.86 14.92; Al47 0.38 0.41 14.53; F180 3.59 0.81 16.50; F182 -1.21 4.09 14.41; F192 0.24 4.27 16.49"}, {"state": "AlBr₃", "formula": "AlBr₃", "bonded_neighbours_Å": {"Al1": "Br4 2.22, Br3 2.22, Br2 2.22"}, "bader_charges_e": {"Al1": 2.34, "Br2": -0.78, "Br3": -0.78, "Br4": -0.78}, "homo_lumo_gap_eV": {"r²SCAN+rVV10": 5.58, "HSE06-D3(BJ)": 6.14}, "positions_Å": "Al1 8.40 7.67 7.59; Br2 6.44 6.99 6.78; Br3 9.19 6.76 9.46; Br4 9.55 9.24 6.53"}, {"state": "AlF₃", "formula": "AlF₃", "bonded_neighbours_Å": {"Al1": "F4 1.63, F3 1.63, F2 1.63"}, "bader_charges_e": {"Al1": 2.6, "F4": -0.87}}, {"state": "(AlBr₃)₂", "formula": "Al₂Br₆", "bonded_neighbours_Å": {"Al1": "Br4 2.23, Br3 2.23, Br7 2.43, Br2 2.43", "Al5": "Br6 2.23, Br8 2.23, Br2 2.43, Br7 2.43"}, "bader_charges_e": {"Al1": 2.37, "Al5": 2.37, "Br8": -0.78}}, {"state": "SiBr₄", "formula": "SiBr₄", "bonded_neighbours_Å": {"Si1": "Br4 2.19, Br3 2.19, Br5 2.19, Br2 2.19"}, "bader_charges_e": {"Si1": 2.72, "Br5": -0.68}}, {"state": "SiFBr₃", "formula": "SiBr₃F", "bonded_neighbours_Å": {"Si1": "F2 1.58, Br3 2.18, Br4 2.18, Br5 2.18"}, "bader_charges_e": {"Si1": 2.94, "F2": -0.86, "Br5": -0.69}}]}, "run_times": ["r²SCAN+rVV10 relaxation in our DFT code, with the learned potential PET-MAD choosing the steps, 11 runs (192 to 196 atoms): 66 to 397 s each on 16 vCPUs (AMD EPYC, Intel Xeon).", "r²SCAN+rVV10 single point in our DFT code, with a search for lower electronic states, 11 runs (192 to 196 atoms): 96 to 290 s each on 16 vCPUs (AMD EPYC, Intel Xeon).", "search for low forms with the learned potential PET-MAD and D3(BJ), 9 runs (192 to 196 atoms): 1,906 to 7,269 s each on 16 vCPUs (AMD EPYC, Intel Xeon).", "search for low forms with the learned potential PET-MAD and D3(BJ) (196 atoms): 4,768 s on 32 vCPUs (AMD EPYC).", "rev-vdW-DF2 single point in our DFT code, with a search for lower electronic states, 5 runs (192 to 196 atoms): 68 to 91 s each on 16 vCPUs (AMD EPYC).", "RPBE single point in our DFT code, with a search for lower electronic states, 5 runs (192 to 196 atoms): 63 to 488 s each on 16 vCPUs (AMD EPYC, Intel Xeon).", "HSE06-D3(BJ) single point in our DFT code, with a search for lower electronic states (196 atoms): 17 s on one H200.", "ωB97M-V single point in our DFT code, with a search for lower electronic states (196 atoms): 52 s on one H200.", "HSE06-D3(BJ) single point in our DFT code, with a search for lower electronic states, 4 runs (192 to 196 atoms): 400 to 647 s each on 16 vCPUs (AMD EPYC).", "ωB97M-V single point in our DFT code, with a search for lower electronic states, 4 runs (192 to 196 atoms): 1,398 to 2,383 s each on 16 vCPUs (AMD EPYC, Intel Xeon).", "search for a molecule's low forms with the learned potential OrbMol-v2, 7 runs (2 to 7 atoms): 9 to 25 s each on 8 vCPUs (AMD EPYC, Intel Xeon).", "r²SCAN+rVV10 relaxation of a molecule in our DFT code, with the learned potential OrbMol-v2 choosing the steps, 7 runs (2 to 8 atoms): 12 to 18 s each on 16 vCPUs (AMD EPYC).", "r²SCAN+rVV10 single point of a molecule in our DFT code, with a search for lower electronic states, 6 runs (2 to 5 atoms): 29 to 37 s each on 8 vCPUs (AMD EPYC).", "rev-vdW-DF2 single point of a molecule in our DFT code, with a search for lower electronic states, 6 runs (2 to 5 atoms): 18 to 25 s each on 8 vCPUs (AMD EPYC).", "RPBE single point of a molecule in our DFT code, with a search for lower electronic states, 6 runs (2 to 5 atoms): 9 to 13 s each on 8 vCPUs (AMD EPYC).", "HSE06-D3(BJ) single point of a molecule in our DFT code, with a search for lower electronic states, 3 runs (2 to 4 atoms): 19 to 21 s each on 8 vCPUs (AMD EPYC).", "ωB97M-V single point of a molecule in our DFT code, with a search for lower electronic states, 3 runs (2 to 4 atoms): 59 to 66 s each on 8 vCPUs (AMD EPYC).", "HSE06-D3(BJ) single point of a molecule in our DFT code, with a search for lower electronic states (4 atoms): 9 s on one H100.", "ωB97M-V single point of a molecule in our DFT code, with a search for lower electronic states, 3 runs (4 to 8 atoms): 15 to 20 s each on one H200.", "r²SCAN+rVV10 single point of a molecule in our DFT code, with a search for lower electronic states (8 atoms): 24 s on 16 vCPUs (AMD EPYC).", "rev-vdW-DF2 single point of a molecule in our DFT code, with a search for lower electronic states (8 atoms): 16 s on 16 vCPUs (AMD EPYC).", "RPBE single point of a molecule in our DFT code, with a search for lower electronic states (8 atoms): 9 s on 16 vCPUs (AMD EPYC).", "HSE06-D3(BJ) single point of a molecule in our DFT code, with a search for lower electronic states, 3 runs (5 to 8 atoms): 11 to 13 s each on one H200.", "ωB97M-V single point of a molecule in our DFT code, with a search for lower electronic states (5 atoms): 17 s on one H100.", "r²SCAN+rVV10 single point of the bulk crystal in our DFT code, with a search for lower electronic states (8 atoms): 4 s on 16 vCPUs (AMD EPYC).", "rev-vdW-DF2 single point of the bulk crystal in our DFT code, with a search for lower electronic states (8 atoms): 4 s on 16 vCPUs (AMD EPYC).", "RPBE single point of the bulk crystal in our DFT code, with a search for lower electronic states (8 atoms): 3 s on 16 vCPUs (AMD EPYC).", "HSE06-D3(BJ) single point of the bulk crystal in our DFT code, with a search for lower electronic states (8 atoms): 42 s on 16 vCPUs (AMD EPYC).", "ωB97M-V single point of the bulk crystal in our DFT code, with a search for lower electronic states (8 atoms): 23 s on one H200."]}